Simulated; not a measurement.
{"formula": "Ca3WO6", "space_group": "P2_1/c", "property": "point defect", "of": {"defect": "Ca vacancy", "site": ["Ca", "2a", 0, 0, 0]}, "method": {"name": "r²SCAN supercell at one k-point, searched from several starting structures in PBEsol, corrected for its size, and set against HSE06's band edges", "program": "VASP 6.6.1, with our DFT code for the band edges and the permittivity, and pydefect 0.10.1 for the correction"}, "notes": ["The band edges are HSE06's, by our DFT code, 4.7 eV apart. Aligned by the mean electrostatic potential, HSE06's valence-band top lies 0.73 eV below r²SCAN's, and its conduction-band bottom 0.42 eV above r²SCAN's, whose gap is 3.53 eV with the supercell's settings. These values leave out spin–orbit coupling, which narrows the ground state's gap by 0.07 eV. Unless it is said below, a deep level stays put while those edges move, so its depth changes by that edge's shift.", "Each charge's spin was chosen at a k-point that splits degenerate levels, and in PBEsol unless another came close there, so a higher one may be the true one. Only the nearest neighbours are listed, so longer bonds may be left out. An element's sites are numbered in the order in which the structure lists them.", "The remaining notes are on the crystal's structure and ground state.", "A real form can lie above another if it is made at high pressure or temperature. DFT can also misrank two forms, as r²SCAN puts rutile above anatase, and hcp Co above bcc.", "In a wide-gap oxide of Ti, V, Nb, Ta, Mo or W, the gap in r²SCAN is typically 0 to 15% below the measured edge of absorption, by our tests."], "caution": "Some of these results are doubtful; see the notes after them.", "values": {"stable_charges": null, "transition_levels": null, "formation_energy_with_fermi_level_at_valence_band_top_eV": null, "formation_energy_with_fermi_level_in_mid_gap_eV": null}, "structure": {"cell": {"a": 5.527, "b": 5.814, "c": 9.693, "beta": 124.47}, "sites": [["Ca", "2a", 0, 0, 0], ["Ca", "4e", 0.2265, 0.0586, 0.7431], ["W", "2d", 0.5, 0, 0.5], ["O", "4e", 0.1658, 0.1755, 0.4496], ["O", "4e", 0.2609, 0.7251, 0.4279], ["O", "4e", 0.3912, 0.0545, 0.2753]], "relaxed_in": "r²SCAN", "starting_structure": "a measured one from the Crystallography Open Database"}, "ground_state": {"method": "r²SCAN", "program": "our DFT code", "energy_above_hull_meV_per_atom": 8, "magnetic_order": "none"}, "notes_on_the_results": {"notes": ["Charges from +4 to −2 were calculated, in a supercell of 80 atoms whose images lie 11.1 Å apart. There, at one mean-value k-point, away from Γ, VASP relaxed 114 defect structures with PBEsol, and then, with r²SCAN, the best at each charge that the defect held. A relaxation stops, often at its first step in the second functional, once it is predicted to gain under 4 meV more in the first or 8 meV in the second, and that gain is counted. One that runs out of steps may have up to 50 meV left. The size correction (after Kumagai and Oba) uses a static permittivity of 19 to 33 by axis. Each of two sites of Ca had its own search through the charges. The numbers here are for the site Ca1, on which the defect costs least in PBEsol at a charge of −2.", "The defect's levels aren't settled, since at a charge of +4 the whole cell rearranged. Started from the same rearrangement, the perfect supercell gains nothing that matters in PBEsol, so the rearrangement is the defect's own, and reaches too far for this cell.", "The study goes on without counting those runs of the defect, so none of the numbers below is settled. As the Fermi level rises through the gap, the defect's charge goes from +4 to +3, then +2, then −1, then −2. (+4/+3) lies 0.57 eV above the valence-band top and 4.11 eV below the conduction-band bottom. (+3/+2) lies 1.21 eV above the valence-band top and 3.47 eV below the conduction-band bottom. (+2/−1) lies 1.31 eV above the valence-band top and 3.37 eV below the conduction-band bottom. It takes more than one electron at once (negative U), and there the charge +1 lies 0.15 eV higher and 0 lies 0.43 eV higher. (−1/−2) lies 1.33 eV above the valence-band top and 3.35 eV below the conduction-band bottom: its hole traps itself on a single O (one with 3 Ca and 1 W neighbours). That comes from the closed shell's own orbital, counted from the band edge, which avoids the self-interaction that spreads such a carrier. This level moves with that edge, so HSE06's shift is no part of its depth.", "At a charge of −2, its 6 nearest O (at first 2.27 to 2.33 Å away) move about 0.1 Å outwards. At a charge of +2, one O atom nearby moves 2.0 Å, into the empty site, and then has 2 O at 1.48 Å. At a charge of +3, with one unpaired electron and 89% of the atoms' spin on three O, one O atom nearby moves 2.1 Å, into the empty site, and then has 2 O at 1.35 Å. At a charge of +4, with two unpaired electrons and 90% of the atoms' spin on five O, one O atom nearby moves 2.0 Å, into the empty site, and then has 2 O at 1.36 Å. At a charge of −1 the defect has the trapped hole. 75% of its orbital is on one O, with 14% on another O nearby. The first O's bond to W, of 1.87 Å, lengthens by 0.21 Å, and its 3 bonds to Ca, of 2.28 to 2.84 Å, lengthen by between 0.00 and 0.22 Å.", "Formation energy, not settled: 1.23 eV with the Fermi level in mid-gap (−1.11 eV at the valence-band top and −3.45 eV at the conduction-band bottom), under the conditions of growth that favour the defect most, with a chemical potential, counted from the element at 0 K, of −5.57 eV for Ca, in equilibrium with O₂ gas at 1000 K and 1 bar and solid CaWO₄ from the Materials Project. Under the conditions that favour it least, it costs 2.89 eV more. Where the energy is below zero, the defect would form until it had moved the Fermi level.", "At a charge of +2 the defect can capture an electron from the conduction-band bottom, which frees 3.22 eV. Its luminescence isn't settled, since with the atoms held the charge of +1 didn't stay on the defect, so these numbers are only for information. The atoms then rearrange, by 14.4 amu^½ Å in mass-weighted distance, and give 3.15 eV to phonons, so the emission peaks at 0.07 eV. Of that relaxation, 0.24 eV is the correction for the cell's size, mostly for the ions' polarisation beyond it. The motion and its forces are only those within the cell. An atom moves by 1.5 Å or more, so that distance is too long if a like site lies nearer. By the forces that set off that motion, the phonons' mean energy is 17 meV, and so the Huang–Rhys factor is 182. That makes the band 0.55 eV wide at half its height in the cold, and 0.97 eV at 300 K. The two states' parabolas cross 0.00 eV up, which is the classical barrier to capture without light. Any error in HSE06's gap passes into these energies. This capture is at the level (+2/+1), 1.45 eV above the valence-band top and 3.22 eV below the conduction-band bottom. That isn't among the levels above, since the state at a charge of +1 misses being stable by 0.15 eV where it comes nearest. In that state, with one unpaired electron and 91% of the atoms' spin on two O, one O atom nearby moves 1.4 Å towards the site, and then has 1 O at 1.35 Å.", "At a charge of +4 at least one starting structure didn't settle, or rearranged the whole cell, and is left out. At a charge of 0 or above, the vacancy's holes can bond the anions around it in many ways. So further starting structures brought those anions together, or moved one towards the empty site. The most promising new structures, if any, were also relaxed in r²SCAN, and count where it finds them clearly lower. A still lower one isn't ruled out.", "The levels on the other site are only for information, and are from r²SCAN's energies, counted from HSE06's valence-band top. On Ca2 it costs 0.29 eV more in mid-gap, and has (+4/+2) unsettled at 0.40 eV; (+2/+1) at 1.37 eV; (+1/−1) at 1.40 eV; (−1/−2) at 1.61 eV, though that isn't settled. On Ca2 the levels aren't settled, since at a charge of +3 a run didn't finish or didn't settle. So a lower state on another site may have been missed.", "These further numbers aren't settled. Another state at a charge of +4 isn't counted, since the whole cell rearranged. If it is counted, then by r²SCAN's own states, at +4, +3, +2, +1, 0 and −2, without the trapped one, (+4/+2) lies 1.24 eV above the valence-band top.", "The remaining notes are on the crystal's structure and ground state.", "The crystal lies 8 meV per atom above another structure of this formula, one from the Materials Project in space group R-3."], "on_the_method": {"known_error": "This sort of defect wasn't checked systematically, but donors' levels deeper than 0.1 eV were 0.4 eV from measured ones on average, and anion vacancies' 0.6 eV; formation energies were 0.5 eV off for Schottky and Frenkel pairs, nearly all in halides, and a like calculation of neutral oxygen vacancies was 0.8 eV off."}}, "run_times": {"this_property": ["Our DFT code, r²SCAN single point (20 atoms, 36 k-points): 11 s on 4 vCPUs (Intel Xeon Platinum 8488C).", "Our DFT code, HSE06 single point with band energies (20 atoms, 24 k-points, bands at 6 k-points): 92 s on 16 vCPUs (Intel Xeon).", "Our DFT code, r²SCAN single point with band energies (20 atoms, 72 k-points, bands at 4 k-points): 17 s on 4 vCPUs (Intel Xeon).", "Our DFT code, r²SCAN DFPT Γ-point phonons, permittivity and Born charges with their ground state (20 atoms, 36 k-points, further k-points of its own for the field's response): 55 s on 16 vCPUs (AMD EPYC).", "pydefect, finite-size charge corrections, 111 runs: 2 to 4 s each on 4 vCPUs (AMD EPYC), summing to 4.8 min.", "Its runs, timed or not, include those on the perfect crystal, and any on an element, but not those behind its hull of competing phases."]}}